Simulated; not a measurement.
{"material": "La₀.₅Bi₀.₅ScO₃/BaTi₀.₇₅Ge₀.₂₅O₃ on La₀.₅Bi₀.₅ScO₃(001)", "family": "junctions of perovskite oxides", "design": {"substrate": "La0.5Bi0.5ScO3", "face": "001", "first": "La0.5Bi0.5ScO3", "second": "BaTi0.75Ge0.25O3"}, "junction": "La₀.₅Bi₀.₅ScO₃/BaTi₀.₇₅Ge₀.₂₅O₃ on La₀.₅Bi₀.₅ScO₃(001)", "structure": "perovskite", "substrate": "La₀.₅Bi₀.₅ScO₃", "face": "(001)", "method": {"program": "dft", "version": "0.2.0 for most permittivities and relaxations of superlattices", "settings": "PAW at 520 eV. Each layer is relaxed in r²SCAN as a strained bulk crystal. Its band edges are those of a dielectric-dependent hybrid, which is PBE0 with its share of exact exchange set once to the inverse of the layer's electronic permittivity in r²SCAN. r²SCAN adds the shifts from a finer k-mesh and from spin–orbit coupling. The potentials at the atoms of an r²SCAN superlattice line up the two layers, whose middles are held while the interfaces relax, and the barriers are the mean of its two interfaces'."}, "check_against_measurements": {"summary": "The barrier for holes was compared with five measured junctions (Schafranek et al., 2011; Treske et al., 2015; Baniecki et al., 2017; Kim et al., 2019; Hoffmann et al., 2026), which are too few for a verdict. Two of the five are photoemission values that their authors think 0.3 and 0.4 eV too small, and two more junctions were left out since laboratories disagree. Its mean error was 0.58 eV in a value, more than the measured values' mean size of 0.34 eV, and 0.43 eV in a change between two junctions, which beats predicting no change (0.73 eV) only through one of the five. Two barriers calculated as 1.1 eV were measured as 0.16 and 0.30 eV, and one calculated as −0.54 eV as 0.15 eV. HSE06, which hadn't been chosen beforehand, did better on the same five, with 0.37 eV in a value and 0.16 eV in a change. The barrier for electrons did worse than predicting no change, with a mean error of 1.2 eV on six junctions, whose values were derived from valence offsets and gaps, or from tunnelling fits that their authors call underestimates (Kim et al., 2017 and 2019; Cho et al., 2021). Alloys and the gaps are unchecked.", "properties": {"barrier for holes": {"bar": "missed, with too few cases, an error in a change of 0.43 eV, against a bar of 0.35 and 0.73 for predicting no change, and an error in a value of 0.58 eV, against a bar of 0.17", "least_change_taken_as_resolved": "0.75 eV"}}, "failed": {"barrier for electrons": "an error in a change of 0.83 eV, against a bar of 0.13 and 0.27 for predicting no change"}}, "warnings": "An alloy is one small ordered cell, the interfaces are undoped, and the atoms don't vibrate. Whether a layer could be grown, or would relax its strain, separate or take another structure, is untested. Each bulk layer keeps a centre of inversion, so a ferroelectric is calculated unpolarised. The superlattice's free planes can polarise. In five junctions with a titanate, barring their moves in the plane changed the r²SCAN line-up by up to 0.05 eV. Relaxed in the DFT code's r²SCAN, eleven alloys' lattice constants lay from 0.1% below to 0.8% above the interpolated ones, so an alloy's strains can be out by that much. Two B cations in equal amounts are in rock-salt order, whose gap may be far from a random alloy's. The layers share an AO plane at one interface and a BO₂ plane at the other, and the barriers are the mean of the two. Those planes leave no charge even where the cations' valences differ, so any electron gas is left out.", "definitions": "The barrier for electrons is the second layer's conduction edge less the first's, and that for holes is the first's valence edge less the second's. Of the four methods, the last is the result, and the only one that the check against measurements speaks of. The substrate only sets the lattice in the plane. Strain is positive under tension, against a lattice that in an alloy is interpolated linearly between calculated ones.", "barriers_from_the_first_layer_into_the_second_eV": {"r²SCAN": {"electrons": -2.024, "holes": 0.586}, "HSE06": {"electrons": -1.968, "holes": 0.872}, "dielectric-dependent hybrid": {"electrons": -2.003, "holes": 0.736}, "that hybrid with spin–orbit coupling": {"electrons": -1.341, "holes": 0.732}}, "calculated_alignment": "staggered (type II)", "layers": [{"material": "La₀.₅Bi₀.₅ScO₃", "is_an_ordered_model_of_an_alloy": true, "strains_along_the_cell_vectors_in_the_plane_percent": [0.0, 0.0], "principal_strains_in_the_plane_percent": [0.0, 0.0], "strain_along_the_growth_percent": 0.16, "mean_bonds_A": {"Sc–O": 2.114}, "mean_B_O_B_angles_degrees": {"in the plane": 146.1, "across the plane": 146.1}, "electronic_permittivity_r2scan": 5.33, "share_of_exact_exchange": 0.188, "orbitals_of_the_edges_r2scan": {"valence": {"O 2p": 0.802, "La 5d": 0.007, "La 4f": 0.01, "Bi 6s": 0.16, "Bi 6p": 0.013}, "conduction": {"O 2s": 0.057, "O 2p": 0.153, "Sc 3d": 0.211, "La 5d": 0.021, "La 4f": 0.03, "Bi 6p": 0.515}}, "gap_eV": {"r²SCAN": 3.518, "HSE06": 4.249, "dielectric-dependent hybrid": 4.503, "that hybrid with spin–orbit coupling": 3.841}, "structure_before_relaxing_A": {"symbols": ["O", "O", "O", "O", "O", "O", "O", "O", "O", "O", "O", "O", "Sc", "Sc", "Sc", "Sc", "La", "Bi", "La", "Bi"], "cell": [[5.715, 0.0, 0.0], [0.0, 5.715, 0.0], [0.0, 0.0, 8.082]], "positions": [[1.285875, 1.571625, -0.202056], [4.143375, 1.285875, 0.202056], [1.571625, 4.429125, -0.202056], [4.429125, 4.143375, 0.202056], [0.285742, 0.0, 2.0205], [2.571758, 2.8575, 2.0205], [1.285875, 1.571625, 4.243056], [4.143375, 1.285875, 3.838944], [1.571625, 4.429125, 4.243056], [4.429125, 4.143375, 3.838944], [-0.285742, 0.0, 6.0615], [3.143242, 2.8575, 6.0615], [0.0, 0.0, 0.0], [2.8575, 2.8575, 0.0], [0.0, 0.0, 4.041], [2.8575, 2.8575, 4.041], [2.8575, 0.0, 2.0205], [0.0, 2.8575, 2.0205], [2.8575, 0.0, 6.0615], [0.0, 2.8575, 6.0615]]}, "structure_after_relaxing_A": {"symbols": ["O", "O", "O", "O", "O", "O", "O", "O", "O", "O", "O", "O", "Sc", "Sc", "Sc", "Sc", "La", "Bi", "La", "Bi"], "cell": [[5.715, 0.0, 0.0], [0.0, 5.715, 0.0], [0.0, 0.0, 8.095219]], "positions": [[1.134946, 1.727831, 7.595551], [3.952034, 1.107837, 0.348585], [1.762966, 4.607163, 7.746634], [4.580054, 3.987169, 0.499668], [0.543138, 0.193745, 2.023805], [2.218778, 3.004844, 2.023805], [1.134946, 1.727831, 4.547277], [3.952034, 1.107837, 3.699024], [1.762966, 4.607163, 4.396194], [4.580054, 3.987169, 3.547942], [5.171862, -0.193745, 6.071414], [3.496222, 2.710156, 6.071414], [0.0, 0.0, -0.0], [2.8575, 2.8575, -0.0], [0.0, 0.0, 4.047609], [2.8575, 2.8575, 4.047609], [2.888488, -0.229472, 2.023805], [-0.061636, 2.673744, 2.023805], [2.826512, 0.229472, 6.071414], [0.061636, 3.041256, 6.071414]]}}, {"material": "BaTi₀.₇₅Ge₀.₂₅O₃", "is_an_ordered_model_of_an_alloy": true, "strains_along_the_cell_vectors_in_the_plane_percent": [1.65, 1.65], "principal_strains_in_the_plane_percent": [1.65, 1.65], "strain_along_the_growth_percent": -1.31, "mean_bonds_A": {"Ti–O": 2.011, "Ge–O": 1.97}, "mean_B_O_B_angles_degrees": {"in the plane": 180.0, "across the plane": 180.0}, "electronic_permittivity_r2scan": 5.66, "share_of_exact_exchange": 0.177, "orbitals_of_the_edges_r2scan": {"valence": {"O 2p": 0.998}, "conduction": {"Ti 3d": 0.999}}, "gap_eV": {"r²SCAN": 2.081, "HSE06": 3.153, "dielectric-dependent hybrid": 3.236, "that hybrid with spin–orbit coupling": 3.232}, "structure_before_relaxing_A": {"symbols": ["O", "O", "O", "O", "O", "O", "O", "O", "O", "O", "O", "O", "Ti", "Ti", "Ti", "Ge", "Ba", "Ba", "Ba", "Ba"], "cell": [[5.715, 0.0, 0.0], [0.0, 5.715, 0.0], [0.0, 0.0, 7.872123]], "positions": [[1.285875, 1.571625, -0.196821], [4.143375, 1.285875, 0.196821], [1.571625, 4.429125, -0.196821], [4.429125, 4.143375, 0.196821], [0.285725, 0.0, 1.968031], [2.571775, 2.8575, 1.968031], [1.285875, 1.571625, 4.132882], [4.143375, 1.285875, 3.739241], [1.571625, 4.429125, 4.132882], [4.429125, 4.143375, 3.739241], [-0.285725, 0.0, 5.904093], [3.143225, 2.8575, 5.904093], [0.0, 0.0, 0.0], [2.8575, 2.8575, 0.0], [0.0, 0.0, 3.936062], [2.8575, 2.8575, 3.936062], [2.8575, 0.0, 1.968031], [0.0, 2.8575, 1.968031], [2.8575, 0.0, 5.904093], [0.0, 2.8575, 5.904093]]}, "structure_after_relaxing_A": {"symbols": ["O", "O", "O", "O", "O", "O", "O", "O", "O", "O", "O", "O", "Ti", "Ti", "Ti", "Ge", "Ba", "Ba", "Ba", "Ba"], "cell": [[5.715, 0.0, 0.0], [0.0, 5.715, 0.0], [-0.0, -7e-06, 7.845499]], "positions": [[1.431166, 1.431162, 7.845497], [4.283848, 1.431153, 0.0], [1.431151, 4.28384, 7.845499], [4.283833, 4.283831, 2e-06], [-1e-06, 2e-06, 1.967211], [2.857498, 2.857502, 2.00235], [1.44661, 1.446608, 3.92275], [4.268413, 1.446585, 3.92275], [1.446587, 4.268408, 3.922749], [4.26839, 4.268385, 3.922749], [5.715, -9e-06, 5.878289], [2.857502, 2.857491, 5.843149], [0.0, 0.0, 0.0], [2.8575, 2.8575, 0.0], [-0.0, -3e-06, 3.92275], [2.8575, 2.857497, 3.92275], [2.857499, 1e-06, 1.97286], [0.0, 2.857499, 1.972858], [2.8575, -8e-06, 5.872639], [-0.0, 2.857494, 5.872641]]}}], "superlattice": {"thicknesses_A": {"BaTi₀.₇₅Ge₀.₂₅O₃": 21.6, "La₀.₅Bi₀.₅ScO₃": 26.3}, "atoms_held": [1, 3, 6, 8, 11, 14, 17, 20, 23, 26, 29, 31, 34, 36, 39, 42, 45, 48, 51, 53, 56, 59, 63, 66, 70, 73, 76, 79, 82, 85, 89, 92, 95, 98, 102, 105, 108, 111, 115, 118], "structure_before_relaxing_A": {"symbols": ["O", "O", "O", "O", "O", "O", "O", "O", "O", "O", "O", "O", "O", "O", "O", "O", "O", "O", "O", "O", "O", "O", "O", "O", "O", "O", "O", "O", "O", "O", "O", "O", "O", "Ti", "Ti", "Ti", "Ti", "Ti", "Ti", "Ti", "Ti", "Ge", "Ge", "Ge", "Ba", "Ba", "Ba", "Ba", "Ba", "Ba", "Ba", "Ba", "Ba", "Ba", "Ba", "O", "O", "O", "O", "O", "O", "O", "O", "O", "O", "O", "O", "O", "O", "O", "O", "O", "O", "O", "O", "O", "O", "O", "O", "O", "O", "O", "O", "O", "O", "O", "O", "O", "O", "O", "O", "O", "O", "O", "Sc", "Sc", "Sc", "Sc", "Sc", "Sc", "Sc", "Sc", "Sc", "Sc", "Sc", "Sc", "Sc", "La", "La", "La", "Bi", "Bi", "Bi", "La", "La", "La", "La", "Bi", "Bi", "Bi"], "cell": [[5.715, 0.0, 0.0], [0.0, 5.715, 0.0], [0.0, -1.9e-05, 47.884584]], "positions": [[1.431166, 1.431169, -2e-06], [1.431166, 1.431162, 7.845497], [1.431166, 1.431155, 15.690996], [4.283848, 1.431146, 7.845499], [4.283848, 1.431139, 15.690998], [1.431151, 4.283847, -0.0], [1.431151, 4.28384, 7.845499], [1.431151, 4.283833, 15.690998], [4.283833, 4.283824, 7.845501], [4.283833, 4.283817, 15.691], [5.714999, 2e-06, 1.967211], [5.714999, 5.714995, 9.81271], [5.714999, 5.714988, 17.658209], [2.857498, 2.857502, 2.00235], [2.857498, 2.857495, 9.847849], [2.857498, 2.857488, 17.693348], [1.44661, 1.446608, 3.92275], [1.44661, 1.446601, 11.768249], [1.44661, 1.446594, 19.613748], [4.268413, 1.446585, 3.92275], [4.268413, 1.446578, 11.768249], [4.268413, 1.446571, 19.613748], [1.446587, 4.268408, 3.922749], [1.446587, 4.268401, 11.768248], [1.446587, 4.268394, 19.613747], [4.26839, 4.268385, 3.922749], [4.26839, 4.268378, 11.768248], [4.26839, 4.268371, 19.613747], [0.0, 5.714991, 5.878289], [0.0, 5.714984, 13.723788], [2.857502, 2.857491, 5.843149], [2.857502, 2.857484, 13.688648], [2.857502, 2.857477, 21.534147], [0.0, -0.0, -0.0], [0.0, 5.714993, 7.845499], [0.0, 5.714986, 15.690998], [2.8575, 2.857493, 7.845499], [2.8575, 2.857486, 15.690998], [0.0, 5.714997, 3.92275], [0.0, 5.71499, 11.768249], [0.0, 5.714983, 19.613748], [2.8575, 2.857497, 3.92275], [2.8575, 2.85749, 11.768249], [2.8575, 2.857483, 19.613748], [2.857499, 1e-06, 1.97286], [2.857499, 5.714994, 9.818359], [2.857499, 5.714987, 17.663858], [0.0, 2.857499, 1.972858], [0.0, 2.857492, 9.818357], [0.0, 2.857485, 17.663856], [2.8575, 5.714992, 5.872639], [2.8575, 5.714985, 13.718138], [0.0, 2.857494, 5.872641], [0.0, 2.857487, 13.71814], [0.0, 2.85748, 21.563639], [1.134946, 1.727812, 23.099259], [1.134946, 1.727812, 31.194478], [1.134946, 1.727812, 39.289697], [3.952034, 1.107818, 23.947512], [3.952034, 1.107818, 32.042731], [3.952034, 1.107818, 40.13795], [3.952034, 1.107837, 0.348585], [1.762966, 4.607144, 23.250342], [1.762966, 4.607144, 31.345561], [1.762966, 4.607144, 39.44078], [4.580054, 3.98715, 24.098595], [4.580054, 3.98715, 32.193814], [4.580054, 3.98715, 40.289033], [4.580054, 3.987169, 0.499668], [0.543138, 0.193726, 25.622732], [0.543138, 0.193726, 33.717951], [0.543138, 0.193726, 41.81317], [2.218778, 3.004825, 25.622732], [2.218778, 3.004825, 33.717951], [2.218778, 3.004825, 41.81317], [1.134946, 1.727812, 28.146204], [1.134946, 1.727812, 36.241423], [1.134946, 1.727812, 44.336642], [3.952034, 1.107818, 27.297951], [3.952034, 1.107818, 35.39317], [3.952034, 1.107818, 43.488389], [1.762966, 4.607144, 27.995121], [1.762966, 4.607144, 36.09034], [1.762966, 4.607144, 44.185559], [4.580054, 3.98715, 27.146869], [4.580054, 3.98715, 35.242088], [4.580054, 3.98715, 43.337307], [5.171862, 5.521236, 21.575122], [5.171862, 5.521236, 29.670341], [5.171862, 5.521236, 37.76556], [5.171862, 5.521236, 45.860779], [3.496222, 2.710137, 29.670341], [3.496222, 2.710137, 37.76556], [3.496222, 2.710137, 45.860779], [-0.0, 5.714981, 23.598927], [-0.0, 5.714981, 31.694146], [-0.0, 5.714981, 39.789365], [2.8575, 2.857481, 23.598927], [2.8575, 2.857481, 31.694146], [2.8575, 2.857481, 39.789365], [2.8575, 2.8575, 0.0], [-0.0, 5.714981, 27.646536], [-0.0, 5.714981, 35.741755], [-0.0, 5.714981, 43.836974], [2.8575, 2.857481, 27.646536], [2.8575, 2.857481, 35.741755], [2.8575, 2.857481, 43.836974], [2.888488, 5.485509, 25.622732], [2.888488, 5.485509, 33.717951], [2.888488, 5.485509, 41.81317], [5.653364, 2.673725, 25.622732], [5.653364, 2.673725, 33.717951], [5.653364, 2.673725, 41.81317], [2.826512, 0.229453, 21.575122], [2.826512, 0.229453, 29.670341], [2.826512, 0.229453, 37.76556], [2.826512, 0.229453, 45.860779], [0.061636, 3.041237, 29.670341], [0.061636, 3.041237, 37.76556], [0.061636, 3.041237, 45.860779]]}, "structure_after_relaxing_A": {"symbols": ["O", "O", "O", "O", "O", "O", "O", "O", "O", "O", "O", "O", "O", "O", "O", "O", "O", "O", "O", "O", "O", "O", "O", "O", "O", "O", "O", "O", "O", "O", "O", "O", "O", "Ti", "Ti", "Ti", "Ti", "Ti", "Ti", "Ti", "Ti", "Ge", "Ge", "Ge", "Ba", "Ba", "Ba", "Ba", "Ba", "Ba", "Ba", "Ba", "Ba", "Ba", "Ba", "O", "O", "O", "O", "O", "O", "O", "O", "O", "O", "O", "O", "O", "O", "O", "O", "O", "O", "O", "O", "O", "O", "O", "O", "O", "O", "O", "O", "O", "O", "O", "O", "O", "O", "O", "O", "O", "O", "O", "Sc", "Sc", "Sc", "Sc", "Sc", "Sc", "Sc", "Sc", "Sc", "Sc", "Sc", "Sc", "Sc", "La", "La", "La", "Bi", "Bi", "Bi", "La", "La", "La", "La", "Bi", "Bi", "Bi"], "cell": [[5.715, 0.0, 0.0], [0.0, 5.715, 0.0], [0.0, -1.9e-05, 47.884584]], "positions": [[1.314715, 1.423117, 47.585998], [1.431166, 1.431162, 7.845497], [1.360921, 1.410217, 15.699277], [4.283848, 1.431146, 7.845499], [4.205418, 1.474293, 15.712827], [1.506773, 4.4331, -0.330741], [1.431151, 4.28384, 7.845499], [1.365194, 4.314001, 15.694857], [4.283833, 4.283824, 7.845501], [4.199642, 4.241744, 15.714841], [5.788688, 0.005309, 1.924364], [5.714999, 5.714995, 9.81271], [5.704978, 5.697032, 17.644818], [2.763429, 2.848447, 2.083059], [2.857498, 2.857495, 9.847849], [2.789895, 2.840537, 17.754578], [1.408434, 1.397186, 3.956015], [1.44661, 1.446601, 11.768249], [1.402155, 1.322259, 19.737238], [4.245854, 1.451523, 3.908963], [4.268413, 1.446578, 11.768249], [4.283825, 1.414798, 19.560997], [1.373013, 4.314431, 3.950491], [1.446587, 4.268401, 11.768248], [1.512239, 4.26348, 19.750051], [4.229296, 4.243974, 3.90897], [4.26839, 4.268378, 11.768248], [4.229376, 4.288622, 19.593789], [-0.017727, 5.714592, 5.897491], [0.0, 5.714984, 13.723788], [2.841937, 2.853215, 5.830738], [2.857502, 2.857484, 13.688648], [2.994432, 2.716312, 21.445337], [-0.040383, 0.067451, -0.028877], [0.0, 5.714993, 7.845499], [0.135499, 5.721465, 15.721394], [2.8575, 2.857493, 7.845499], [2.975115, 2.860037, 15.680573], [0.119883, 5.711214, 3.930969], [0.0, 5.71499, 11.768249], [-0.056444, 5.820702, 19.665363], [2.965278, 2.832869, 3.925588], [2.8575, 2.85749, 11.768249], [2.899976, 2.990932, 19.625993], [2.890625, -0.023459, 1.981495], [2.857499, 5.714994, 9.818359], [2.858431, 5.735082, 17.678641], [0.011623, 2.85253, 1.985822], [0.0, 2.857492, 9.818357], [0.031001, 2.888574, 17.694151], [2.891278, 5.706539, 5.877846], [2.8575, 5.714985, 13.718138], [0.010476, 2.855427, 5.879732], [0.0, 2.857487, 13.71814], [0.024911, 2.923672, 21.594352], [1.247423, 1.614879, 23.409041], [1.134946, 1.727812, 31.194478], [1.139009, 1.725595, 39.27804], [4.005261, 1.08399, 23.770578], [3.952034, 1.107818, 32.042731], [3.946407, 1.116773, 40.143302], [4.231802, 1.238955, -0.000229], [1.833601, 4.610616, 23.265722], [1.762966, 4.607144, 31.345561], [1.752457, 4.60513, 39.430022], [4.609768, 3.955738, 24.057955], [4.580054, 3.98715, 32.193814], [4.562465, 4.005695, 40.32193], [4.490217, 4.159618, 0.03502], [0.535593, 0.102442, 25.660082], [0.543138, 0.193726, 33.717951], [0.539132, 0.180146, 41.794416], [2.253742, 3.045462, 25.632609], [2.218778, 3.004825, 33.717951], [2.207272, 3.021411, 41.803091], [1.141854, 1.725828, 28.135779], [1.134946, 1.727812, 36.241423], [1.167146, 1.695243, 44.315367], [3.947463, 1.099016, 27.276547], [3.952034, 1.107818, 35.39317], [3.942437, 1.093059, 43.539941], [1.76231, 4.593088, 28.022037], [1.762966, 4.607144, 36.09034], [1.789104, 4.646613, 44.139915], [4.589931, 3.980653, 27.141934], [4.580054, 3.98715, 35.242088], [4.620845, 3.964105, 43.421549], [5.430336, 5.676338, 21.532229], [5.167772, 5.521958, 29.675674], [5.171862, 5.521236, 37.76556], [5.288483, 5.466628, 45.842297], [3.505925, 2.705438, 29.671126], [3.496222, 2.710137, 37.76556], [3.352003, 2.81641, 45.826191], [0.078093, 5.692588, 23.659003], [0.0, 5.714981, 31.694146], [-0.002552, 5.727861, 39.783096], [2.830183, 2.820552, 23.615969], [2.8575, 2.857481, 31.694146], [2.849314, 2.861351, 39.785475], [2.855388, 2.892461, -0.035226], [0.000761, 5.705969, 27.65967], [0.0, 5.714981, 35.741755], [0.03999, 5.771239, 43.793603], [2.882603, 2.866674, 27.654981], [2.8575, 2.857481, 35.741755], [2.779536, 2.838294, 43.827294], [2.911316, 5.506014, 25.578716], [2.888488, 5.485509, 33.717951], [2.892234, 5.492573, 41.825129], [5.708053, 2.688034, 25.613557], [5.653364, 2.673725, 33.717951], [5.637261, 2.714643, 41.840512], [2.862191, 0.147191, 21.573271], [2.826303, 0.23071, 29.670493], [2.826512, 0.229453, 37.76556], [2.788831, 0.195727, 45.840314], [0.078039, 3.040796, 29.663435], [0.061636, 3.041237, 37.76556], [-0.163191, 3.237081, 45.938347]]}}, "run_times": ["r²SCAN relaxation of a strained layer in the DFT code, 4 runs (20 atoms): 29 to 66 s each on 16 vCPUs (AMD EPYC, Intel Xeon).", "r²SCAN bands and permittivity of a strained layer in the DFT code, 2 runs (20 atoms): 51 to 70 s each on 16 vCPUs (AMD EPYC).", "r²SCAN, HSE06, dielectric-dependent hybrid and spin–orbit levels of a strained layer in the DFT code, 2 runs (20 atoms): 148 to 262 s each on 16 vCPUs (AMD EPYC, Intel Xeon).", "r²SCAN relaxation of the superlattice (120 atoms): 274 s on 16 vCPUs (AMD EPYC)."]}